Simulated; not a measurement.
{"formula": "La3Pt4Zn7", "space_group": "C2/m", "property": "plasma frequency and Fermi velocity", "method": {"name": "r²SCAN", "program": "The DFT code and BoltzTraP2 26.3.1", "known_error": "In our tests on 28 metals, its plasma frequencies missed the measured ones by 13% in the median and were mostly too high, most of all in the magnets Fe and FeSn, at 1.7 and 2.6 times the measured."}, "notes": ["BoltzTraP2 interpolated the bands from 4591 irreducible k-points. The sums over the Fermi surface are at 300 K, without spin–orbit coupling. The plasma frequency is Drude's, unscreened. All electrons are taken to have one mean free path λ, which isn't calculated. Correlations that make electrons heavier are left out."], "structure": {"cell": {"a": 15.722, "b": 4.378, "c": 9.384, "beta": 123.89}, "sites": [["La", "2a", 0, 0, 0], ["La", "4i", 0.2992, 0, 0.2945], ["Pt", "4i", 0.1148, 0, 0.8307], ["Pt", "4i", 0.3403, 0, 0.7156], ["Zn", "2c", 0, 0, 0.5], ["Zn", "4i", 0.1406, 0, 0.4189], ["Zn", "4i", 0.3267, 0, 0.9844], ["Zn", "4i", 0.4967, 0, 0.696]], "relaxed_in": "r²SCAN", "starting_structure": "a calculated one from the Alexandria database"}, "values": {"plasma_frequency_eV": 3.46, "rms_fermi_velocity_1e5_m_per_s": 4.16, "resistivity_times_mean_free_path_1e-16_ohm_m2": 18.5, "lowest_plasma_frequency_eV": 2.66, "highest_plasma_frequency_eV": 4.45, "resistivity_times_mean_free_path_along_best_axis_1e-16_ohm_m2": 12.0, "resistivity_times_mean_free_path_along_worst_axis_1e-16_ohm_m2": 28.4}, "ground_state": {"method": "r²SCAN", "program": "dft", "energy_above_hull_meV_per_atom": 23, "magnetic_order": "none"}, "notes_on_the_results": {"notes": ["The plasma frequency is 4.45 eV along b, 3.00 at 7° from a and 2.66 at 7° from the normal to the ab plane, with a root mean square of 3.46. On their own k-mesh, these sums have 0.51 states per eV and atom at the Fermi level.", "The resistivity times λ is 12.0 × 10⁻¹⁶ Ω m² along b, 23.1 at 8° from a and 28.4 at 8° from the normal to the ab plane, with a harmonic mean of 18.5."]}, "run_times": {"this_property": ["r²SCAN single point with band energies, 13 runs (14 atoms, 189 k-points): from 17 s (bands at 85 k-points) to 66 s (bands at 1,147 k-points) on 16 vCPUs (AMD EPYC), summing to 9.8 min.", "BoltzTraP2, band interpolation and Boltzmann transport, 4 runs (14 atoms): from 3 s (8 bands, 85 irreducible k-points) to 9 s (9 bands, 1,566 irreducible k-points) on 4 vCPUs (AMD EPYC), summing to 18 s.", "BoltzTraP2, band interpolation and Boltzmann transport (14 atoms, 9 bands, 4,591 irreducible k-points): 54 s on 32 vCPUs (AMD EPYC).", "Together these used 3.1 vCPU-hours."]}}